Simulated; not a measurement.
{"formula": "TlAl(SO4)2", "space_group": "P-3m1", "property": "refractive index and optical absorption", "method": {"name": "r²SCAN by independent particles, moved to HSE06's gap, without excitons, local fields, phonons or spin–orbit coupling", "program": "dft", "known_error": "In our tests on 54 crystals with direct gaps over 1.2 eV, it missed the refractive index measured below the gap by 3% on average, while Abbe numbers were about a quarter too high, and absorption near the edge was often only half the measured."}, "notes": ["If p, d or f levels of Tl form a band edge, spin–orbit coupling mixes them, which can brighten a weak or forbidden transition, though not one that parity forbids, and can shrink the spread between polarisations.", "The onsets share the error of HSE06's gap. In our tests on 56 compounds of Tl, Pb or Bi, HSE06 without spin–orbit coupling missed the measured gap by 0.5 eV on average, and was usually too wide.", "The remaining notes are on the crystal's structure and ground state.", "The gap in r²SCAN is typically 20 to 30% too narrow, by our tests.", "With spin–orbit coupling a gap in r²SCAN is usually too narrow, so it needn't be nearer the real one than the gap without."], "caution": "Some of these results are doubtful; see the notes after them.", "structure": {"cell": {"a": 4.992, "c": 8.017}, "sites": [["Tl", "1a", 0, 0, 0], ["Al", "1b", 0, 0, 0.5], ["S", "2d", "1/3", "2/3", 0.2977], ["O", "2d", "1/3", "2/3", 0.1168], ["O", "6i", 0.1727, 0.8273, 0.3596]], "relaxed_in": "r²SCAN", "starting_structure": "a calculated one from the Materials Cloud three-dimensional crystals database, as copied in the data set Massive Atomic Diversity"}, "values": {"refractive_index_at_long_wavelengths": 1.63, "electronic_permittivity": 2.65, "refractive_index_at_589_nm": 1.64, "refractive_index_at_589_nm_by_polarisation": {"across c": 1.64, "along c": 1.65}, "birefringence_at_long_wavelengths": 0.011, "birefringence_at_589_nm": 0.011, "abbe_number": 62, "onset_of_direct_absorption_at_1_per_μm_eV": 7.41, "onset_above_band_gap_eV": 0.74, "onset_of_direct_absorption_at_10_per_μm_eV": 7.55, "direct_absorption_at_589_nm_per_μm": 0, "efficiency_of_an_ideal_solar_cell_0.5_μm_thick_by_direct_absorption_percent": 0.0}, "ground_state": {"method": "r²SCAN", "program": "dft", "energy_above_hull_meV_per_atom": 36, "magnetic_order": "none"}, "notes_on_the_results": {"notes": ["Every transition is moved up by 1.18 eV, which makes the least direct gap 6.79 eV, as in HSE06. The band gap in HSE06 is 6.67 eV, and without phonons nothing is absorbed between the two.", "The transition across r²SCAN's least direct gap, at A, is forbidden or nearly so: its Kane energy 2|p|²/m is under 0.01 eV. The first transition at that point whose mean Kane energy is 1 eV or more lies 0.84 eV higher.", "Direct absorption that is under 1 per μm, but can still matter in a thick piece, begins at the least direct gap of 6.79 eV.", "Some polarisation reaches 1 per μm at 7.37 eV, and at 7.58 eV all of them do, a spread of 0.21 eV. By axis, it is first reached at 7.37 eV across c and 7.58 eV along c.", "Up to 14 eV, the mean ε₂, smoothed, has 6 peaks, of which the lowest in energy and the most prominent are 2.2 at 7.9 eV, 2.7 at 8.8 eV, 2.5 at 10.9 eV and 2.8 at 12.0 eV.", "Spin–orbit coupling, which is left out, narrows the least direct gap by 0.31 eV, and may move the onsets by as much.", "The remaining notes are on the crystal's structure and ground state.", "The crystal lies 36 meV per atom above another structure of this formula, one built by analogy with a form of RbAlS₂O₈, in space group P-3."]}, "run_times": {"this_property": ["HSE06 single point with band energies (12 atoms, 36 k-points, bands at 5 k-points): 11 s on 16 vCPUs (AMD EPYC).", "r²SCAN single point with independent-particle optics, 2 runs (12 atoms, 144 k-points): 10 s (1 k-point for the optics, 26 empty bands) and 3.7 min (40 empty bands) on 4 vCPUs (AMD EPYC).", "Together these used 18 vCPU-minutes."]}}